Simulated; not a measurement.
{"formula": "Tm2Mn2O7", "space_group": "Fd-3m", "property": "Bader charges", "method": {"name": "r²SCAN+U (U = 1.7 eV on Mn), with Bader's analysis of the density", "program": "our DFT code", "known_error": "In our tests on ten compounds of lanthanides with 4f in the core, our DFT code's charge on the lanthanide was 0.03 to 0.08 e higher than VASP's, and no other element's differed by more."}, "notes": ["Sites are numbered by element in the order of the structure's list, and are given only where an element's atoms differ by 0.05 e or more.", "A Bader charge is not an oxidation state: in a salt it's usually smaller, and in an alloy it also counts how the atoms share the space.", "Our own script averages the atoms' charges, and gives any maximum of the density on a bond between two like atoms of a non-metal or metalloid to those atoms.", "The remaining notes are on the crystal's structure and ground state.", "Tm is calculated as trivalent, with its 4f electrons held in the core, so their moment and levels are left out. Its PAW file is pslibrary's, regenerated with an added f projector that was set by agreement with VASP.", "Tm's empty 4f level may really lie below the conduction band, and narrow the gap.", "In our tests on oxides, the gap in r²SCAN with a U missed measured ones by 0.5 eV on average, and was about as often too wide as too narrow.", "r²SCAN+U can choose the wrong magnetic order, or give one to a crystal that really has none."], "structure": {"origin_choice": 2, "cell": {"a": 9.812}, "sites": [["Tm", "16c", 0, 0, 0], ["Mn", "16d", 0.5, 0.5, 0.5], ["O", "8a", 0.125, 0.125, 0.125], ["O", "48f", 0.4194, 0.125, 0.125]], "relaxed_in": "r²SCAN+U (U = 1.7 eV on Mn)", "starting_structure": "a calculated one from the Materials Project"}, "values": {"mean_charges_e": {"Tm": 2.23, "Mn": 2.04, "O": -1.22}, "charges_of_unlike_sites_e": {"O1": -1.42, "O2": -1.19}, "mean_basin_volumes_Å3": {"Tm": 11.7, "Mn": 6.8, "O": 11.6}}, "ground_state": {"method": "r²SCAN+U", "program": "our DFT code", "energy_above_hull_meV_per_atom": 0, "magnetic_order_without_4f_moments": "ferromagnetic"}, "run_times": {"this_property": ["Our DFT code, r²SCAN+U single point with Bader charges (22 atoms, 6×6×6 k-mesh, spin-polarised): 63 s on 4 vCPUs (AMD EPYC)."]}}